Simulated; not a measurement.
{"formula": "Ag2CuMnF8", "space_group": "I-4m2", "property": "magnetic ground state among collinear orders", "method": {"name": "r²SCAN+U (U = 1.7 eV on Mn)", "program": "dft", "known_error": "On oxides and halides with a U in our tests, it told rightly whether a magnet has a net moment or is an antiferromagnet in 158 of 184, missed measured ordered moments by 0.3 μB on average, and gave an order to 10 of 11 that really have none. Its competing phases and elements may have used any of our builds. Put on one zero, their energies agreed within 0.13 meV per atom in nine of ten, but about one magnetic run in fifty ended in another state."}, "notes": ["The moments are spins alone, and a site's is that within a sphere whose radius is about 0.4 of its atom's shortest bond.", "A label such as Ag1 counts that element's sites, in the structure's order.", "The polarisation is averaged over about 0.1 eV."], "caution": "Some of these results are doubtful; see the notes after them.", "values": {"magnetic_order": "ferromagnetic", "kind_of_order_is_decided_in_this_method": false, "net_moment_μB_per_formula_unit": 4.0, "magnetisation_T": 0.29, "site_moments_μB": {"Ag1": -0.05, "Ag2": -0.03, "Cu": 0.1, "Mn": 3.25}, "spin_polarisation_at_fermi_level_percent": 98, "whole_band_gap_of_the_insulating_spin_eV": 0.27, "list_of_orders": [{"order": "spins opposed in half of the Mn–Mn pairs at 6.06 Å", "energy_meV_per_magnetic_atom": -0.6}, {"order": "parallel spins", "energy_meV_per_magnetic_atom": 0}, {"order": "spins opposed in all of the Mn–Mn pairs at 6.06 Å", "energy_meV_per_magnetic_atom": 0.3}]}, "structure": {"cell": {"a": 6.148, "c": 8.45}, "sites": [["Ag", "2a", 0, 0, 0], ["Ag", "2c", 0, 0.5, 0.25], ["Cu", "2b", 0, 0, 0.5], ["Mn", "2d", 0, 0.5, 0.75], ["F", "8i", 0.2052, 0, 0.223], ["F", "8i", 0.2912, 0, 0.5243]], "relaxed_in": "r²SCAN+U (U = 1.7 eV on Mn)", "starting_structure": "a calculated one from the Alexandria database"}, "ground_state": {"method": "r²SCAN+U", "program": "dft", "energy_above_hull_meV_per_atom": 129}, "notes_on_the_results": {"notes": ["By their coarse meshes of k-points, the list's energies can be several meV off.", "The magnetic order is undecided, since the lowest states are too close to rank with confidence. One of them has opposed spins and no net moment, and the values are for another.", "No state is clearly lower than this one, of those found from 14 collinear starts. The list's distances and energies, per Mn, are from rougher runs with fewer k-points, on the structure relaxed from parallel spins. With the full k-points, and relaxed only where that promised a gain, the best other state lies 0.2 meV per Mn lower. That is so slight that parallel spins are shown by convention.", "The Mn ions lie on a symmetry axis and, by a rough count from the net moment, may have their d level partly filled. Uniform strains that split it led to no clearly lower state, but no run started from a Jahn–Teller distortion that alternates from ion to ion. So r²SCAN+U could have missed a gap that needs such a distortion, or an order of the orbitals or charges.", "The electrons with a U may settle in several states, and this is the lowest that a search found in this cell.", "It is a half-metal, with its gap in the minority spin.", "The crystal comes out as a metal with its U, which suits insulators: a U favours moments, and an order of charges or orbitals that would open a gap can be missed."]}}